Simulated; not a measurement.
{"formula": "C12H16Cl2CuN4O8", "space_group": "P-1", "property": "effective masses", "method": {"name": "r²SCAN+rVV10 without spin–orbit coupling or phonons, as the bare bands' conductivity masses, averaged over each edge's carriers at 300 K", "program": "The DFT code and BoltzTraP2 26.3.1"}, "notes": ["A carrier's mass is the harmonic mean over directions.", "The distance to the next band is the least at one k-point, among the states within 0.1 eV of the edge.", "A density-of-states mass is that of one band with both spins which would hold as many carriers.", "The moments are held in their order, which a real crystal may have lost at 300 K. Another order, even of nearly the same energy, can halve or double a heavy mass.", "Values are capped at 50 mₑ. A heavier mass is only rough, and the interpolation's noise can make it far too light.", "Coordinates of k are in the reciprocal axes of the conventional cell.", "The remaining notes are on the crystal's structure and ground state.", "Without a U, the gap in r²SCAN+rVV10 of a compound with moments on an open d shell can be several times too narrow.", "r²SCAN+rVV10 can choose the wrong magnetic order, or give one to a crystal that really has none."], "caution": "Some of these results are doubtful; see the notes after them.", "structure": {"cell": {"a": 7.564, "b": 7.759, "c": 7.763, "alpha": 106.01, "beta": 109.85, "gamma": 94.92}, "sites": [["N", "2i", 0.04, 0.8938, 0.7547], ["N", "2i", 0.1866, 0.2399, 0.1039], ["H", "2i", 0.0656, 0.6601, 0.2608], ["H", "2i", 0.112, 0.3323, 0.0565], ["H", "2i", 0.2103, 0.445, 0.6625], ["H", "2i", 0.3027, 0.0568, 0.8289], ["H", "2i", 0.3007, 0.2426, 0.0627], ["H", "2i", 0.3287, 0.9171, 0.5129], ["H", "2i", 0.3145, 0.4472, 0.3808], ["H", "2i", 0.3765, 0.2314, 0.369], ["Cu", "1a", 0, 0, 0], ["C", "2i", 0.0588, 0.7262, 0.4001], ["C", "2i", 0.0953, 0.3329, 0.5579], ["C", "2i", 0.1001, 0.246, 0.3781], ["C", "2i", 0.1906, 0.9482, 0.7153], ["C", "2i", 0.2052, 0.8683, 0.5394], ["C", "2i", 0.2584, 0.2998, 0.3172], ["O", "2i", 0.1662, 0.5928, -0.0052], ["O", "2i", 0.3167, 0.9045, 0.1613], ["O", "2i", 0.4456, 0.7109, 0.9605], ["O", "2i", 0.4648, 0.6733, 0.2596], ["Cl", "2i", 0.3498, 0.72, 0.0948]], "relaxed_in": "r²SCAN+rVV10", "starting_structure": "a measured one from the Crystallography Open Database"}, "values": {"electron_mass_mₑ": "over 50", "electron_masses_by_direction_mₑ": {"at 8° from the normal to the ab plane": "over 50", "at 5° from [110]": "over 50", "at 7° from [1−10]": "over 50"}, "electron_density_of_states_mass_mₑ": 17, "effective_density_of_conduction_states_at_300_K_per_cm3": 1.8e+21, "conduction_bottom_at": "zone-boundary point k = (0.5, 0, −0.5)", "distance_to_the_next_conduction_band_of_its_spin_eV": 1.03, "distance_to_the_conduction_bottom_of_the_other_spin_eV": 1.01, "hole_mass_mₑ": "over 50", "hole_masses_by_direction_mₑ": {"at 4° from [111]": "over 50", "at 13° from [10−1]": "over 50", "at 15° from [1−10]": "over 50"}, "hole_density_of_states_mass_mₑ": 13, "effective_density_of_valence_states_at_300_K_per_cm3": 1.2e+21, "valence_top_at": "zone-boundary point k = (0, 0.5, 0)", "distance_to_the_next_valence_band_of_its_spin_eV": 1.03, "distance_to_the_valence_top_of_the_other_spin_eV": 0.73}, "ground_state": {"method": "r²SCAN+rVV10", "program": "dft", "energy_above_hull_meV_per_atom": 565, "magnetic_order": "ferromagnetic", "kind_of_order_is_decided_in_this_method": false}, "notes_on_the_results": {"notes": ["Electrons, whose edge lies at the zone-boundary point k = (0.5, 0, −0.5): 400 mₑ at 8° from the normal to the ab plane, 670 at 5° from [110] and 3300 at 7° from [1−10], with a harmonic mean of 700. Their density-of-states mass, that of one band with both spins which would hold as many carriers as all their valleys do, is 17.4 mₑ. At the edge's own wavevector, the next band of its spin lies 1.36 eV higher. Among the states within 0.1 eV of the edge, that vertical distance falls to about 1.03 eV. The other spin's edge lies about 1.01 eV higher.", "Holes, whose edge lies at the zone-boundary point k = (0, 0.5, 0): 54 mₑ at 4° from [111], 280 at 13° from [10−1] and 570 at 15° from [1−10], with a harmonic mean of 130. Their density-of-states mass, that of one band with both spins which would hold as many carriers as all their valleys do, is 12.9 mₑ. At the edge's own wavevector, the next band of its spin lies 1.03 eV lower. Among the states within 0.1 eV of the edge, that vertical distance is no smaller. The other spin's edge lies about 0.73 eV lower.", "The gap of these bands, 1.84 eV, is well under HSE06's, 4.06, but HSE06 can overstate the gaps of such compounds, so either may be the nearer.", "The remaining notes are on the crystal's structure and ground state.", "Its volume ends 6% smaller than in the measured structure from which it began. The calculation leaves out thermal and zero-point expansion.", "The magnetic order is undecided, since the lowest states are too close to rank with confidence. The spins lie 7.6 Å or more apart and hardly couple, so they would be paramagnetic at all but the lowest temperatures."], "on_the_method": {"known_error": "We have no test on magnets or on crystals of molecules or on bands as narrow as its electrons' and holes', whose masses depend strongly on the functional, and whose real carriers often hop as small polarons."}}, "run_times": {"this_property": ["r²SCAN+rVV10 single point with band energies, 4 runs (43 atoms, 120 k-points, spin-polarised): from 44 s (bands at 40 k-points) to 78 s (bands at 320 k-points) on 16 vCPUs, summing to 4.0 min.", "BoltzTraP2, band interpolation and Boltzmann transport (43 atoms, 2 bands, 76 irreducible k-points): 3 s on 4 vCPUs (Intel Xeon).", "Together these used 65 vCPU-minutes."]}}